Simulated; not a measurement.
{"formula": "PbCO3", "space_group": "Pnma", "property": "spin–orbit splittings at the band edges", "method": {"name": "r²SCAN with spin–orbit coupling", "program": "dft", "known_error": "In our tests on 11 semiconductors with no atom heavier than tellurium, r²SCAN's split-off energies were typically 5% under the measured ones (in Carrier and Wei, arXiv:cond-mat/0403409), while its gaps are usually too narrow, and its spin splittings have had only one test against measurement (Sakano et al., arXiv:1205.3005)."}, "notes": ["The bands, and so the gap, were made self-consistent with spin–orbit coupling, with no atom moved.", "The crystal has an inversion, which with time reversal keeps every level twofold, so no band's spins are split.", "Coordinates of k are in the reciprocal axes of the conventional cell.", "The remaining notes are on the crystal's structure and ground state.", "The gap in r²SCAN is typically 20 to 30% too narrow, by our tests.", "With spin–orbit coupling a gap in r²SCAN is usually too narrow, so it needn't be nearer the real one than the gap without."], "structure": {"cell": {"a": 6.094, "b": 5.189, "c": 8.529}, "sites": [["Pb", "4c", 0.2459, 0.25, 0.0831], ["C", "4c", 0.0886, 0.25, 0.7397], ["O", "4c", 0.097, 0.25, 0.5888], ["O", "8d", 0.0906, 0.0351, 0.8155]], "relaxed_in": "r²SCAN", "starting_structure": "a calculated one from the Materials Project"}, "values": {"r²SCAN_gap_without_the_coupling_eV": 3.82, "r²SCAN_gap_with_the_coupling_eV": 3.55, "valence_top_at": "near k = (0, 0.25, 0)", "conduction_bottom_at": "Γ", "valence_spin_splitting_meV": 0, "valence_spin_splitting_coefficient_α_eV_Å": 0, "conduction_spin_splitting_meV": 0, "conduction_spin_splitting_coefficient_α_eV_Å": 0}, "measured": ["Measured: band gap 4.4 eV."], "ground_state": {"method": "r²SCAN", "program": "dft", "energy_above_hull_meV_per_atom": 0, "magnetic_order": "none"}, "notes_on_the_results": {"notes": ["Without the coupling, neither edge is a threefold level that lies clear of the other bands, so no split-off energy is given.", "The remaining notes are on the crystal's structure and ground state.", "The crystal's relaxation began in space group P2_1/c with 20 atoms in the primitive cell, and ended within 0.03 Å of the higher symmetry of space group Pnma."]}, "run_times": {"this_property": ["r²SCAN+SOC single point with band energies (20 atoms, 36 k-points, with a search for the band edges over many further k-points): 15 s on 16 vCPUs (AMD EPYC)."]}}